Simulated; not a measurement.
{"material": "amorphous Si₅₇H₄₃ at 1.706 g/cm³", "nominal_atomic_percent": {"H": 43.0, "Si": 57.0}, "how_its_cells_were_made": "Learned potentials (NEPs) cooled 6 melts of about 144 atoms (starting temperature 2100 to 2400 K) at 4.7 to 75 K/ps, at the stated density. Of several coolings of each, the amorphous one of lowest energy was annealed by the learned potential PET-MAD. The amorphous ones were 6 from NEP89. VASP, in r²SCAN+rVV10 without spin, then relaxed each glass's atoms at 0 K. Springs hindered gas molecules from forming while it was hot. The density is an input. So fast a quench leaves far more dangling bonds than a real film has, and the composition may really crystallise or unmix.", "cell": "Number 5 of 6. One cell's values scatter about the glass's.", "atoms_in_the_cell": {"H": 62, "Si": 83}, "structure": {"method": "A learned potential's quench, last relaxed in r²SCAN+rVV10 by our DFT code.", "cubic_cell_side_angstrom": 13.257, "positions_angstrom": {"H": [[5.49, 10.18, 9.59], [9.93, 2.03, 5.61], [11.49, 2.77, 13.11], [12.55, 2.94, 4.83], [2.92, 9.57, 10.48], [0.16, 5.68, 0.75], [4.89, 5.0, 10.17], [8.69, 4.18, 9.95], [3.09, 10.69, 12.88], [5.39, 1.42, 2.38], [5.57, 4.6, 12.61], [2.17, 3.94, 2.82], [9.2, 3.21, 3.14], [3.81, 4.41, 0.99], [12.29, 0.59, 12.96], [7.56, 0.06, 6.66], [9.14, 0.61, 3.42], [4.41, 3.39, 4.17], [3.31, 11.66, 7.74], [8.97, 0.24, 10.46], [2.02, 2.45, 11.58], [2.74, 8.22, 11.85], [3.27, 12.2, 10.54], [9.61, 1.44, 0.29], [6.99, 11.94, 12.32], [8.5, 2.08, 7.56], [4.21, 4.98, 6.66], [12.27, 1.67, 1.88], [12.71, 3.52, 1.5], [7.68, 6.87, 12.13], [3.52, 1.26, 10.97], [6.24, 6.96, 10.56], [1.34, 1.1, 6.98], [9.4, 12.36, 12.67], [3.69, 0.39, 8.7], [7.36, 2.19, 13.15], [2.41, 0.97, 0.68], [8.38, 11.72, 8.28], [8.1, 4.66, 4.85], [5.68, 9.97, 12.03], [5.08, 2.47, 0.36], [6.83, 7.85, 2.59], [6.75, 4.99, 8.73], [1.64, 3.61, 0.37], [2.5, 2.38, 9.18], [5.15, 12.02, 6.55], [4.66, 0.77, 4.92], [6.54, 13.16, 3.87], [9.73, 5.95, 8.68], [9.17, 3.35, 12.11], [6.59, 2.28, 4.52], [7.44, 0.39, 1.68], [4.49, 3.29, 8.24], [4.91, 8.67, 0.31], [6.04, 4.38, 5.51], [3.28, 1.97, 3.33], [12.55, 11.49, 11.91], [10.06, 0.15, 8.33], [6.88, 11.05, 2.64], [4.14, 12.47, 0.52], [12.72, 1.03, 5.48], [7.68, 10.07, 10.64]], "Si": [[4.15, 7.52, 0.88], [12.59, 0.41, 1.15], [10.01, 4.77, 9.56], [9.68, 12.48, 3.55], [10.05, 6.69, 5.74], [3.61, 10.52, 2.87], [4.4, 7.24, 4.6], [8.41, 9.51, 0.41], [5.65, 6.83, 2.61], [8.94, 8.66, 6.45], [0.61, 9.41, 1.0], [10.68, 6.77, 13.04], [5.38, 10.56, 6.39], [10.54, 10.67, 9.76], [0.56, 11.43, 4.46], [5.6, 9.34, 8.36], [7.51, 10.3, 5.63], [12.19, 3.18, 11.88], [8.7, 4.88, 6.2], [12.57, 12.87, 5.88], [0.68, 7.69, 5.61], [1.69, 9.8, 5.75], [10.57, 5.72, 1.88], [2.96, 0.31, 9.98], [12.94, 4.64, 7.43], [7.11, 5.91, 7.61], [1.73, 11.2, 13.22], [0.75, 11.55, 11.16], [0.57, 0.21, 9.81], [1.87, 7.24, 7.73], [0.07, 8.21, 8.91], [5.17, 3.92, 0.62], [11.52, 10.25, 11.8], [3.27, 1.03, 4.48], [12.79, 4.94, 1.91], [10.04, 11.19, 0.07], [5.88, 3.57, 4.29], [3.33, 6.86, 12.01], [2.09, 2.14, 6.2], [8.08, 10.8, 3.49], [5.06, 11.67, 1.39], [6.47, 10.73, 13.03], [6.58, 4.66, 2.35], [8.74, 9.12, 10.18], [2.04, 10.89, 7.79], [8.76, 2.64, 0.1], [10.22, 7.32, 3.5], [8.39, 12.09, 6.83], [12.61, 10.33, 2.76], [1.6, 13.12, 1.28], [2.15, 6.96, 3.94], [4.98, 6.26, 6.66], [4.09, 7.57, 8.37], [11.22, 11.95, 1.91], [12.11, 10.11, 8.12], [2.43, 8.52, 2.13], [11.93, 1.61, 10.1], [8.82, 7.83, 12.15], [11.32, 3.2, 8.38], [0.12, 12.14, 7.93], [1.64, 5.52, 11.05], [10.25, 13.12, 9.78], [9.6, 2.8, 6.85], [3.93, 9.53, 4.94], [1.61, 9.82, 9.82], [0.47, 3.66, 5.43], [11.37, 5.32, 11.32], [7.67, 8.14, 8.33], [10.42, 12.08, 5.7], [10.94, 9.83, 6.09], [1.22, 3.53, 12.21], [2.32, 12.44, 3.4], [3.01, 3.25, 8.08], [1.23, 4.86, 3.53], [8.87, 4.08, 1.97], [13.04, 6.92, 10.85], [11.94, 8.69, 4.22], [8.68, 8.78, 2.6], [1.7, 5.1, 8.65], [4.85, 6.48, 10.32], [12.12, 6.8, 6.94], [6.19, 0.16, 2.45], [12.48, 8.3, 12.68]]}}, "density": {"method": "It's an input.", "g_per_cm3": 1.71}, "pressure": {"method": "The static pressure at that density, in r²SCAN+rVV10 by our DFT code.", "known_error": "It was within 1.5 GPa of VASP's in 19 films. It depends on the quench, and isn't a prediction of a deposited film's stress.", "gpa": 1.1}, "thermal_conductivity": {"method": "Calculated by the harmonic theory of Allen and Feldman, in r²SCAN+rVV10 without spin, by our plane-wave PAW DFT code. That relaxed the cell's atoms again at its volume, to 0.003 eV/Å, and found its force constants by perturbation theory, at 500 eV and the k-point (¼, ¼, ¼). They were interpolated to 4×4×4 wavevectors. The long-ranged forces of the Born charges are left out in this cell, where the filled and empty levels at that k-point, which may be a defect's, lie within 0.5 eV, and the levels there are smeared by 0.05 eV. A mode's diffusivity sums its couplings to the others by the heat flux, and we gave that sum's delta function a Gaussian's standard deviation of 1.1 meV, which is four spacings of the lower half of the modes. The modes have Bose–Einstein statistics, and the structure is frozen at every temperature. Anharmonicity, the long free paths of sound waves, any electrons' heat and a film's interfaces are left out.", "known_error": "It failed its check, and can read far too low. For 17 films of silicon nitride, silicon and carbon at room temperature, it gave a median 0.7 of the measured value, and 0.4 to 1.0 for eight in ten. It told them apart no better than one constant does. Hydrogenated silicon came out at a third of the measured value, and a bulk diamond-like carbon at under a tenth. Three carbon films read 0.8 to 1.5 at room temperature, and 0.4 to 0.9 at 100 K.", "at_300_k_w_per_m_k": 0.42, "along_x_y_and_z_at_300_k_w_per_m_k": [0.403, 0.364, 0.493], "by_temperature_w_per_m_k": {"100 K": 0.262, "150 K": 0.331, "200 K": 0.374, "250 K": 0.402, "300 K": 0.42, "400 K": 0.441, "500 K": 0.452, "600 K": 0.459}}, "run_times": ["r²SCAN+rVV10 relaxation, perturbation theory and Allen–Feldman sums in our DFT code (145 atoms): 2,554 s on 16 vCPUs (AMD EPYC)."]}